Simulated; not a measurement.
{"property": "binding energies and charge levels of a defect pair", "host": "4H-SiC", "formula": "SiC", "space_group": "P6_3mc", "defect": "Be on a site of Si next to an interstitial O", "symbol": "Be_Si–O_i", "method": "The defects' values and the gaps are calculated by DFT, and not measured. The main ones are the hybrid HSE06's, with r²SCAN's beside them where those were obtained. The program is the DFT code, a plane-wave PAW code, at 420 eV, with one mean-value k-point in each supercell. In every functional the cell is held at r²SCAN's lattice, and the host's sites and the distances between them are r²SCAN's. At each charge r²SCAN relaxed many starts in the small cell (sites, bonds made or broken, spins and random moves), and the best of those in the main cell. HSE06 then relaxed the best few at the charges that might be stable, with further starts where a carrier might settle on one atom. In the main cell the lowest states' energies add r²SCAN's change from that k-point to a 2×2×2 mesh. Charged cells have Kumagai and Oba's correction (Phys. Rev. B 89, 195205), by our own code, with the static permittivity. Band edges are the perfect crystal's in the same functional, a hybrid's from a coarse mesh plus r²SCAN's change to a fine one, and they aren't shifted to the measured gap. As a check of the size, r²SCAN's lowest structures were relaxed again in the large cell. There is no spin–orbit coupling, dispersion term or vibrational energy. Each run's spin is collinear and fixed. Open shells with no net spin were tried only on dangling bonds in a covalent crystal, or where some moments had turned over by themselves. Holes on separate anions were mostly tried only with parallel spins, so their net spin is undecided.", "known_error": "Against 60 measured levels of pairs, most of them in Si and none a deep one in an oxide, this method's HSE06 missed by 0.09 eV on average and by at most 0.42, so close levels or spins may be in the wrong order, and 14 of the 60 came out metastable or at or beyond a band's edge. Against 18 measured binding energies HSE06 missed by 0.21 eV on average and by at most 0.74, nearly always binding too strongly. Other functionals' values weren't checked against measurements. Levels in wide-gap oxides and nitrides are probably less sure, since they move with the share of exact exchange. The large cell moved about 95% of r²SCAN's levels and bindings by 0.09 eV or less, though it tends to move a layered host's further. Searching 61 defects again, with three times the random moves, found a lower state in HSE06 for 5 of them, by 0.2 to 0.5 eV, and at 7 of 183 stable charges.", "definitions": "The two parts are nearest neighbours of their kinds of site, and an interstitial lies beside its partner or on an atom beside it. A binding energy is the separate parts' energy less the pair's, so it's positive where they attract. At a fixed charge the parts share it in the cheapest way that their counted states allow, which may leave a hole (h⁺) or an electron (e⁻) to the crystal. At a given Fermi level each has its own stable charge, and electrons come and go at that level. A neutral defect is the lowest of its neutral state and its charged ones with their carriers given to the crystal, at the band's edge or self-trapped. Each charge has the lowest sites, shape and spin that were found for it, so a level may join states on unlike sites. Levels are thermodynamic. Stable charges, structures and unlabelled values are HSE06's. A level at or just beyond an edge is of a localised state, and may lie inside the real gap, above all where HSE06's is too narrow. Another functional's values are for the same charges, from its own valence band, and may lie outside its own gap. They're left out where no such state was obtained in it, or its lowest isn't counted. A state isn't counted if a carrier has over 30% of its weight spread on the far half of the atoms, so shallow, hydrogen-like levels are missing, and such a donor or acceptor shows as charged across the gap. Nor is one in which the host breaks down at an extreme charge, by joining its anions with more holes than the parts bring or by further atoms leaving their sites, though most that have a milder charge's shape do count, as do most pairs with v_O at +2. Such states weren't searched in full. A state's energy is its cell's less the perfect cell's, with its electrons exchanged at the valence band's top and no reservoir for its atoms. Its nearest atoms are in Å from its middle. An atom's moment is the spin in its share of the cell, which can be a neighbour's dangling bond's. A small v is a vacancy.", "notes_with_values_in_HSE06_unless_they_name_another_method": ["Some of these results are doubtful; see the notes after them."], "band_gap_eV": {"HSE06": 3.14, "r2SCAN": 2.6}, "binding_energies": {"at_fixed_charge": [{"reaction": "Be_Si(-1) + O_i(+1) → Be_Si–O_i(0)", "binding_eV": {"HSE06": 2.58, "r2SCAN": 2.34, "r2SCAN_in_the_large_cell": 2.33}}, {"reaction": "Be_Si(-1) + O_i(0) → Be_Si–O_i(-1)", "binding_eV": {"HSE06": 1.58, "r2SCAN": 1.55, "r2SCAN_in_the_large_cell": 1.56}}, {"reaction": "Be_Si(-2) + O_i(0) → Be_Si–O_i(-2)", "binding_eV": {"HSE06": 0.86, "r2SCAN": 0.89, "r2SCAN_in_the_large_cell": 0.89}}], "by_fermi_level_in_HSE06": [{"fermi_level": "the valence band's top", "reaction": "Be_Si(0) + O_i(+1) + e⁻ → Be_Si–O_i(0)", "binding_eV": {"HSE06": 2.23}}, {"fermi_level": "mid-gap", "reaction": "Be_Si(-2) + O_i(0) → Be_Si–O_i(-1) + e⁻", "binding_eV": {"HSE06": 1.13}}, {"fermi_level": "the conduction band's bottom", "reaction": "Be_Si(-2) + O_i(-2) → Be_Si–O_i(-2) + 2 e⁻", "binding_eV": {"HSE06": -0.43}}], "between_neutral_defects_in_HSE06": {"binding_eV": {"HSE06": 2.6}, "with_their_carriers_in_the_crystal": []}}, "stable_charges_in_HSE06": [0, -1, -2], "charge_transition_levels": [{"transition": "(0/-1)", "above_valence_band_eV": {"HSE06": 1.38, "r2SCAN": 0.85, "r2SCAN_in_the_large_cell": 0.87}, "below_conduction_band_in_HSE06_eV": 1.76}, {"transition": "(-1/-2)", "above_valence_band_eV": {"HSE06": 1.84, "r2SCAN": 1.48, "r2SCAN_in_the_large_cell": 1.47}, "below_conduction_band_in_HSE06_eV": 1.3}], "levels_at_or_just_beyond_an_edge_in_HSE06": [{"transition": "(+1/0)", "above_valence_band_eV": {"HSE06": -0.08, "r2SCAN": -0.2}, "below_conduction_band_in_HSE06_eV": 3.22}], "parts_alone": {"Be_Si": {"stable_charges_in_HSE06": [0, -1, -2], "charge_transition_levels": [{"transition": "(0/-1)", "above_valence_band_eV": {"HSE06": 0.35, "r2SCAN": 0.15, "r2SCAN_in_the_large_cell": 0.17}, "below_conduction_band_in_HSE06_eV": 2.79}, {"transition": "(-1/-2)", "above_valence_band_eV": {"HSE06": 1.13, "r2SCAN": 0.82, "r2SCAN_in_the_large_cell": 0.81}, "below_conduction_band_in_HSE06_eV": 2.01}]}, "O_i": {"stable_charges_in_HSE06": [1, 0, -2], "charge_transition_levels": [{"transition": "(+1/0)", "above_valence_band_eV": {"HSE06": 0.37, "r2SCAN": 0.06, "r2SCAN_in_the_large_cell": 0.1}, "below_conduction_band_in_HSE06_eV": 2.77}, {"transition": "(0/-2)", "above_valence_band_eV": {"HSE06": 2.49, "r2SCAN": 2.01, "r2SCAN_in_the_large_cell": 2.01}, "below_conduction_band_in_HSE06_eV": 0.65}], "levels_of_metastable_charges_between": [{"transition": "(-1/-2)", "above_valence_band_eV": {"HSE06": 1.64, "r2SCAN": 1.19}, "below_conduction_band_in_HSE06_eV": 1.5}]}}, "states": [{"method": "HSE06, with r²SCAN's change to the finer mesh in its energy", "charge": 2, "stable_for_fermi_levels_eV": null, "net_spin_μB": 0, "structure": "One C lies between the sites, with 1 O at 1.33 Å, 1 C at 1.47 Å, 1 Si at 1.87 Å and 1 Be at 2.01 Å. One Be lies 0.56 Å from a 4-fold site of Si, with 1 O at 1.71 Å and 4 C at 1.71 to 2.09 Å. One O lies 0.59 Å from a 4-fold site of C, with 1 C at 1.33 Å and 1 Be at 1.71 Å.", "energy_eV": {"HSE06": -18.082}, "of_which_Kumagai_Oba_correction_eV": 0.606}, {"method": "HSE06, with r²SCAN's change to the finer mesh in its energy", "charge": 1, "stable_for_fermi_levels_eV": null, "net_spin_μB": 1, "structure": "One Be lies 0.77 Å from a 4-fold site of Si, with 1 O at 1.50 Å and 2 C at 1.67 to 1.82 Å. One O lies 0.74 Å from a 4-fold site of Si, with 1 Be at 1.50 Å and 2 C at 1.56 Å. Those two atoms are 1.50 Å apart. Its largest moments, in μB, are 0.49 on C.", "energy_eV": {"HSE06": -18.17}, "of_which_Kumagai_Oba_correction_eV": 0.153}, {"method": "HSE06, with r²SCAN's change to the finer mesh in its energy", "charge": 0, "stable_for_fermi_levels_eV": [0.0, 1.38], "net_spin_μB": 0, "structure": "One Be lies 0.66 Å from a 4-fold site of Si, with 1 O at 1.50 Å and 2 C at 1.71 Å. One O lies 0.86 Å from a 4-fold site of Si, with 1 Be at 1.50 Å and 2 C at 1.54 Å. Those two atoms are 1.50 Å apart.", "energy_eV": {"HSE06": -18.245}, "of_which_Kumagai_Oba_correction_eV": 0, "nearest_atoms": ["Be 0.00 -0.56 0.50", "O 0.00 0.56 -0.50", "C -1.46 1.04 -0.60", "C 1.46 1.05 -0.60", "C -0.01 -1.97 -0.47", "C 0.00 -0.07 2.14", "Si 1.54 0.92 -2.47", "Si -1.55 0.92 -2.48", "Si 0.00 -1.82 2.72"], "next_state_found": {"method": "HSE06, with r²SCAN's change to the finer mesh in its energy", "higher_by_eV": {"HSE06": 0.02}, "net_spin_μB": 0, "structure": "One Be lies 0.70 Å from a 4-fold site of Si, with 1 O at 1.51 Å and 2 C at 1.71 to 1.72 Å. One O lies 0.82 Å from a 4-fold site of Si, with 1 Be at 1.51 Å and 2 C at 1.54 Å. Those two atoms are 1.51 Å apart."}}, {"method": "HSE06, with r²SCAN's change to the finer mesh in its energy", "charge": -1, "stable_for_fermi_levels_eV": [1.38, 1.84], "net_spin_μB": 1, "structure": "One O lies 0.85 Å from a 4-fold site of C, with 1 C at 1.35 Å, 1 Si at 1.67 Å and 1 Be at 1.79 Å. One Be lies on a 4-fold site of Si, with 1 O at 1.79 Å and 3 C at 1.82 to 1.92 Å. Those two atoms are 1.79 Å apart. Of the host's other atoms, these have drawn apart: Si–C from 1.89 to 2.49 Å. Its largest moments, in μB, are 0.67 on C.", "energy_eV": {"HSE06": -16.87}, "of_which_Kumagai_Oba_correction_eV": 0.178, "nearest_atoms": ["O 0.60 0.35 -0.56", "Be -0.60 -0.35 0.56", "C 1.52 0.88 0.28", "Si 1.06 0.61 -2.15", "C -0.40 -2.05 -0.05", "C -1.98 0.67 -0.05", "C -0.34 -0.20 2.45", "C -0.46 -0.27 -2.67"], "next_state_found": {"method": "HSE06, with r²SCAN's change to the finer mesh in its energy", "higher_by_eV": {"HSE06": 0.06}, "net_spin_μB": 1, "structure": "One O lies between the sites, with 1 C at 1.42 Å and 1 Be at 1.49 Å. One Be lies 0.43 Å from a 4-fold site of Si, with 1 O at 1.49 Å and 2 C at 1.75 Å. Those two atoms are 1.49 Å apart. Its largest moments, in μB, are 0.65 on C."}}, {"method": "HSE06, with r²SCAN's change to the finer mesh in its energy", "charge": -2, "stable_for_fermi_levels_eV": [1.84, 3.14], "net_spin_μB": 0, "structure": "One Be lies 0.37 Å from a 4-fold site of Si, with 1 O at 1.53 Å and 3 C at 1.86 to 1.87 Å. One O lies between the sites, with 1 C at 1.41 Å, 1 Be at 1.53 Å and 1 Si at 1.83 Å. Those two atoms are 1.53 Å apart.", "energy_eV": {"HSE06": -15.028}, "of_which_Kumagai_Oba_correction_eV": 0.705, "nearest_atoms": ["Be 0.00 0.26 -0.72", "O 0.00 -0.26 0.72", "C 0.00 0.45 1.94", "Si 0.00 -1.39 2.15", "C 0.00 -1.55 -1.17", "C -1.55 1.25 -1.04", "C 1.55 1.25 -1.04"], "next_state_found": {"method": "HSE06, with r²SCAN's change to the finer mesh in its energy", "higher_by_eV": {"HSE06": 0.03}, "net_spin_μB": 0, "structure": "One O lies between the sites, with 1 C at 1.41 Å, 1 Be at 1.54 Å and 1 Si at 1.85 Å. One Be lies 0.38 Å from a 4-fold site of Si, with 1 O at 1.54 Å and 3 C at 1.86 to 1.88 Å. Those two atoms are 1.54 Å apart."}}], "search": {"charges_tried": [-4, -3, -2, -1, 0, 1, 2, 3, 4], "r2SCAN_relaxations_in_the_small_cell": 602, "r2SCAN_relaxations_in_the_main_cell": 69, "HSE06_relaxations": 20}, "host_crystal": {"lattice": "relaxed in r²SCAN", "primitive_cell_Å": ["3.0775 0.0000 0.0000", "-1.5388 2.6652 0.0000", "0.0000 0.0000 10.0765"], "atoms_Å": ["Si 0.0000 0.0000 10.0762", "Si 0.0000 0.0000 5.0380", "Si 0.0000 1.7768 2.5194", "Si 1.5388 0.8884 7.5577", "C 0.0000 0.0000 1.8885", "C 0.0000 0.0000 6.9268", "C 0.0000 1.7768 4.4143", "C 1.5388 0.8884 9.4526"], "static_permittivity_in_r2SCAN_xx_yy_zz": [9.7, 9.7, 10.4], "supercells": {"small": {"atoms": 96, "nearest_image_Å": 10.7}, "main": {"atoms": 160, "nearest_image_Å": 12.3, "matrix": [[0, 4, 0], [2, -1, -1], [-5, -2, 0]], "k_point": [0.188, 0.145, 0.25]}, "large": {"atoms": 320, "nearest_image_Å": 15.9}}}, "notes_on_the_results": {"notes_with_values_in_HSE06_unless_they_name_another_method": ["In r²SCAN, at some Fermi levels, the atoms of Be_Si–O_i are lower as another defect of charge +3, which isn't counted. There: One C lies 0.48 Å from a 4-fold site of Si, with 3 C at 1.54 to 1.61 Å and 1 Be at 2.01 Å. One Be lies between the sites, with 5 C at 1.79 to 2.01 Å and 5 Si at 2.27 to 2.28 Å. One O lies 0.33 Å from a 4-fold site of C, with 3 Si at 1.83 to 1.84 Å. Its largest moments, in μB, are 0.60 on C.", "Be_Si(0) has another spin within 0.1 eV, so its spin is undecided."]}, "run_times": ["search of many r²SCAN relaxations, four at a time, in the small cell, 14 runs (96 to 97 atoms): 632 to 1,439 s each on 16 vCPUs (AMD EPYC).", "r²SCAN relaxation, in the main cell, 70 runs: 24 to 191 s each on 8 vCPUs (AMD EPYC, Intel Xeon).", "HSE06 band edges, in the primitive cell (8 atoms): 8 s on 32 vCPUs (AMD EPYC).", "r²SCAN band edges, in the primitive cell, 2 runs (8 atoms): 6 to 10 s each on 32 vCPUs (AMD EPYC).", "HSE06 relaxation, in the main cell, 21 runs: 5 to 13 s each on one H100.", "r²SCAN single point, in the main cell on 2×2×2 k-points, 32 runs: 29 to 183 s each on 16 vCPUs (AMD EPYC, Intel Xeon).", "r²SCAN single point, in the main cell, 13 runs: 20 to 45 s each on 8 vCPUs (AMD EPYC, Intel Xeon).", "r²SCAN relaxation, in the large cell: 31 s on 32 vCPUs (AMD EPYC).", "r²SCAN relaxation, in the large cell, 5 runs: 5 to 9 s each on one H100."]}